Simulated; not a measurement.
{"material": "amorphous SiO₂/largely crystalline HfO₂ with an oxide layer of 75% Gd and 25% Zr", "family": "dipole layers between amorphous silica and largely crystalline hafnia", "design": {"dopant": "Zr", "codopant": "Gd", "share": 75}, "added_cations_1e14_per_cm2": {"Gd": 5.44, "Zr": 1.81}, "method": "Learned potentials made this structure. NEP89 quenched the two films, and PET-MAD relaxed them, and then, with every mass set to 25 u, melted the middle of the stack at 5000 K, held it at 3200 K for 4.5 ps, cooled it to 1400 K in 9 ps and then to 100 K, and relaxed it. r²SCAN in VASP at 420 eV (PAW, Γ point, dipole correction) then relaxed it for up to 12 steps, towards 0.12 eV/Å. Atoms tagged 0 stayed where the potentials put them, and those tagged 2 moved as one body. A threshold shift is the vacuum step of a blank, which is the same stack with a layer of HfO₂, less this stack's. The learned potential is poor for open 4f shells, so it melted Y in place of Gd, and only the DFT relaxation tells the two apart. There Gd is trivalent, with its 4f electrons held in the core, so their levels are left out of the gap. Our DFT code has no PAW file of Eu, Gd or Yb with 4f in the core, so VASP calculated these cells. The undoped ones are our DFT code's.", "check_against_measurements": "This method missed its check: for six elements, differences between mean shifts were 0.32 V off, where 0.25 was allowed and predicting no change gives 0.44. That supports a large change's direction, and not its size. The other quantities are unchecked. Measured with Gd alone, in other stacks: about −0.35 V from a cap of unknown dose, though +0.11 V without the gate's silicon overlayer (Caraveo-Frescas et al., Applied Physics Letters, 2012). No measured shift was compared for Zr.", "limits": "There is no silicon channel, gate metal or fixed charge, and the layer was put at the interface by hand. The potentials have no explicit long-range electrostatics. PET-MAD's energies favour large dipoles more than r²SCAN's do, so it probably exaggerates differences between layers. The slab's free faces can set its gap. The melt's height is fixed by an assumed volume for each oxide, which the added thickness mostly repeats.", "note": "This is one small glass. Its step scatters from glass to glass by 0.6 to 1.2 V, depending on the layer, so only the mean of many is a prediction. A state's shares are of its weight inside VASP's PAW spheres, and another division would give other shares.", "zero_of_the_shifts": "The blank only adds HfO₂ to HfO₂, which should shift nothing, yet its vacuum step lies 0.26 ± 0.05 V from that of the stack with no layer, for an unknown cause. So the zero of these shifts is unsure by about that much, and those from the blank were mostly more negative than the measured ones. This layer's mean shift is negative from the blank and positive from the stack with no layer, so the calculation doesn't show which way it moves a threshold.", "threshold_shift_of_all_cells_V": {"mean": -0.244, "standard_error": 0.07, "cells": 128, "mean_from_the_stack_with_no_layer": 0.021}, "r2SCAN": {"vacuum_step_hafnia_less_silica_eV": -0.57, "slab_gap_eV": 4.544, "highest_filled_state_shares": {"O": 0.94, "Si": 0.0, "Hf": 0.06, "Gd": 0.0, "Zr": 0.0}, "lowest_empty_state_shares": {"O": 0.14, "Si": 0.0, "Hf": 0.84, "Gd": 0.01, "Zr": 0.01}, "threshold_shift_V": -0.72, "largest_force_left_eV_per_angstrom": 0.211, "dopants": {"Gd": {"effective_coordination_number": 5.0, "oxygen_bond_angstrom": 2.272, "share_of_its_oxygens_on_Si": 0.4, "share_of_its_oxygens_on_Hf": 0.52}, "Zr": {"effective_coordination_number": 4.19, "oxygen_bond_angstrom": 2.018, "share_of_its_oxygens_on_Si": 0.11, "share_of_its_oxygens_on_Hf": 0.67}}, "Si_O_Si_bridges": 44, "oxygens_on_one_Si": 8, "O_O_bonds": 0}, "structure_from_the_learned_potentials": {"cell_angstrom": [10.5, 10.5, 29.0], "elements": "O O O Si O Si Si Si Si O O O Si O O Si O O Si O Si O O Si O Si O Si O Si O O O O O Si O O Si O Si O O O O O O Si O O O O O O O Si O Si Si Si Si O Si O O O O O Si O O O O Hf O Hf Hf O O O O O O O O O Hf Hf O O O Hf O Hf O O O O Hf O Hf O O O Hf O Hf Hf O O O O Hf Hf Hf O Hf Hf O Hf O O O Hf Hf Hf O O O Hf O Hf O O O O O O O O Hf O O O Gd O O Gd Gd Gd O Gd O O O O O O O Zr Zr Gd O O O", "tags": "101001111001011111000011000010001111110101010010000100011110101101010100221221221222211121211122222122112111212212211112111122121221112121111222111111111111111111111", "positions_angstrom": [[3.255, 5.099, 10.146], [8.64, 5.703, 7.665], [2.355, 9.846, 9.288], [5.654, 4.928, 6.855], [6.681, 10.021, 8.965], [6.027, 0.972, 9.288], [0.673, 4.32, 12.19], [4.716, 5.05, 10.865], [1.796, 4.882, 9.407], [6.353, 4.644, 8.302], [8.553, 8.902, 7.547], [4.81, 5.383, 12.44], [1.719, 0.686, 8.646], [0.238, 2.671, 12.323], [9.914, 5.32, 12.51], [9.555, 9.546, 11.633], [4.771, 0.842, 10.37], [0.263, 0.171, 11.979], [2.967, 1.622, 6.077], [2.766, 3.223, 5.766], [8.082, 9.222, 9.044], [2.188, 3.916, 8.135], [7.443, 7.902, 9.809], [1.098, 1.505, 11.48], [8.873, 7.211, 5.518], [7.969, 4.474, 8.512], [9.904, 9.843, 5.506], [2.728, 4.519, 6.72], [0.115, 7.349, 14.125], [0.227, 0.651, 6.047], [0.451, 7.987, 6.888], [4.494, 1.259, 5.584], [7.637, 3.113, 12.438], [9.182, 9.842, 10.057], [8.123, 4.253, 10.103], [3.19, 8.46, 9.329], [1.122, 1.57, 9.865], [5.467, 8.242, 11.742], [8.563, 2.838, 6.124], [2.646, 1.672, 11.897], [8.208, 5.837, 6.094], [7.186, 1.781, 10.1], [2.876, 1.287, 7.671], [5.011, 1.523, 13.078], [8.455, 3.114, 7.738], [5.592, 3.574, 5.99], [5.567, 3.658, 10.753], [9.53, 8.482, 6.334], [0.432, 0.506, 7.663], [6.58, 5.996, 6.047], [1.726, 0.815, 5.385], [4.801, 8.489, 9.22], [4.114, 5.325, 6.981], [0.811, 6.047, 8.674], [7.326, 1.817, 5.709], [5.88, 7.752, 10.207], [3.609, 9.95, 12.424], [4.125, 0.952, 11.898], [3.855, 8.354, 12.136], [1.43, 6.865, 7.422], [7.134, 3.183, 10.903], [1.761, 5.754, 6.271], [9.698, 6.916, 12.908], [0.864, 4.32, 10.571], [8.563, 4.352, 5.438], [2.954, 7.887, 10.853], [5.712, 1.647, 7.822], [5.612, 6.183, 10.15], [5.797, 2.002, 6.252], [8.443, 9.9, 12.77], [2.737, 7.598, 8.052], [9.898, 2.016, 5.743], [8.213, 3.076, 21.802], [9.687, 10.076, 23.186], [1.574, 4.844, 19.929], [9.688, 3.076, 23.186], [1.849, 8.325, 22.083], [6.994, 8.294, 19.912], [0.482, 4.824, 23.554], [2.962, 6.575, 21.799], [3.788, 5.19, 16.423], [5.683, 6.577, 21.605], [8.541, 1.327, 23.615], [3.29, 4.826, 23.613], [8.211, 6.579, 21.802], [2.069, 10.095, 18.185], [5.714, 3.018, 19.367], [2.915, 1.469, 18.109], [0.482, 8.326, 23.557], [9.961, 9.43, 17.513], [5.682, 10.076, 21.605], [6.044, 10.196, 19.444], [3.843, 6.272, 18.861], [0.098, 6.406, 19.53], [0.436, 3.075, 21.598], [5.731, 1.325, 23.562], [2.965, 3.076, 21.798], [8.542, 8.328, 23.615], [4.436, 3.074, 23.189], [3.816, 3.402, 18.788], [7.1, 1.327, 22.09], [3.289, 1.326, 23.612], [7.349, 10.144, 17.914], [9.407, 2.704, 17.417], [7.101, 4.827, 22.088], [4.699, 8.7, 18.946], [5.649, 6.7, 19.497], [0.384, 9.923, 19.421], [0.433, 10.074, 21.599], [6.471, 4.854, 19.936], [0.434, 6.576, 21.6], [8.543, 4.828, 23.614], [8.216, 8.254, 18.059], [7.098, 8.327, 22.092], [1.852, 4.824, 22.083], [10.202, 0.734, 15.334], [2.896, 8.165, 18.317], [2.544, 4.813, 18.007], [7.848, 4.887, 15.583], [4.433, 10.075, 23.189], [4.678, 1.061, 18.947], [6.934, 1.461, 20.008], [9.634, 4.623, 19.159], [5.905, 5.131, 16.436], [1.85, 1.326, 22.082], [9.687, 6.576, 23.186], [9.699, 1.012, 19.141], [5.731, 4.825, 23.559], [2.564, 8.252, 16.296], [4.434, 6.574, 23.189], [5.686, 3.075, 21.604], [9.008, 0.793, 16.898], [6.619, 6.671, 17.737], [5.435, 3.979, 14.761], [3.289, 8.326, 23.611], [1.71, 8.281, 19.991], [0.482, 1.327, 23.554], [1.648, 1.37, 19.946], [8.077, 6.967, 13.2], [5.864, 6.652, 14.834], [0.127, 2.809, 19.357], [2.961, 10.076, 21.799], [8.21, 10.077, 21.802], [5.73, 8.326, 23.564], [5.542, 1.782, 15.178], [8.148, 8.347, 15.934], [1.506, 2.984, 17.859], [3.408, 9.673, 14.927], [6.945, 5.019, 13.496], [3.525, 5.554, 14.189], [5.521, 9.699, 14.858], [9.041, 1.335, 13.692], [3.622, 1.082, 16.21], [0.531, 5.15, 16.201], [7.661, 1.337, 15.399], [10.01, 7.993, 11.699], [1.454, 6.661, 18.042], [9.616, 8.243, 19.68], [9.393, 6.636, 17.693], [9.333, 4.649, 16.941], [6.935, 8.324, 14.46], [0.346, 7.537, 16.182], [6.242, 3.448, 17.483], [3.419, 7.723, 13.536], [1.933, 4.647, 13.082]]}, "structure_after_r2SCAN": {"cell_angstrom": [10.5, 10.5, 29.0], "elements": "O O O Si O Si Si Si Si O O O Si O O Si O O Si O Si O O Si O Si O Si O Si O O O O O Si O O Si O Si O O O O O O Si O O O O O O O Si O Si Si Si Si O Si O O O O O Si O O O O Hf O Hf Hf O O O O O O O O O Hf Hf O O O Hf O Hf O O O O Hf O Hf O O O Hf O Hf Hf O O O O Hf Hf Hf O Hf Hf O Hf O O O Hf Hf Hf O O O Hf O Hf O O O O O O O O Hf O O O Gd O O Gd Gd Gd O Gd O O O O O O O Zr Zr Gd O O O", "tags": "101001111001011111000011000010001111110101010010000100011110101101010100221221221222211121211122222122112111212212211112111122121221112121111222111111111111111111111", "positions_angstrom": [[3.232, 5.09, 10.119], [8.64, 5.703, 7.665], [2.338, 9.846, 9.288], [5.654, 4.928, 6.855], [6.681, 10.021, 8.965], [6.02, 0.973, 9.276], [0.603, 4.302, 12.115], [4.692, 5.109, 10.823], [1.78, 4.876, 9.392], [6.353, 4.644, 8.302], [8.553, 8.902, 7.547], [4.746, 5.537, 12.363], [1.719, 0.686, 8.646], [0.186, 2.66, 12.262], [9.84, 5.309, 12.391], [9.573, 9.537, 11.569], [4.742, 0.891, 10.317], [0.275, 0.153, 11.937], [2.967, 1.622, 6.077], [2.766, 3.223, 5.766], [8.082, 9.222, 9.044], [2.188, 3.916, 8.135], [7.448, 7.906, 9.802], [1.08, 1.508, 11.455], [8.873, 7.211, 5.518], [7.969, 4.474, 8.512], [9.904, 9.843, 5.506], [2.728, 4.519, 6.72], [0.151, 7.327, 13.941], [0.227, 0.651, 6.047], [0.451, 7.987, 6.888], [4.494, 1.259, 5.584], [7.652, 3.091, 12.411], [9.184, 9.888, 10.013], [8.125, 4.261, 10.1], [3.189, 8.475, 9.308], [1.117, 1.582, 9.844], [5.472, 8.283, 11.695], [8.563, 2.838, 6.124], [2.619, 1.702, 11.884], [8.208, 5.837, 6.094], [7.167, 1.797, 10.081], [2.876, 1.287, 7.671], [4.995, 1.556, 13.015], [8.455, 3.114, 7.738], [5.592, 3.574, 5.99], [5.587, 3.735, 10.795], [9.53, 8.482, 6.334], [0.432, 0.506, 7.663], [6.58, 5.996, 6.047], [1.726, 0.815, 5.385], [4.797, 8.547, 9.179], [4.114, 5.325, 6.981], [0.811, 6.047, 8.674], [7.326, 1.817, 5.709], [5.871, 7.787, 10.159], [3.592, 9.981, 12.312], [4.104, 0.993, 11.844], [3.854, 8.381, 12.085], [1.43, 6.865, 7.422], [7.134, 3.189, 10.89], [1.761, 5.754, 6.271], [9.686, 6.92, 12.756], [0.822, 4.28, 10.507], [8.563, 4.352, 5.438], [2.966, 7.868, 10.814], [5.712, 1.647, 7.822], [5.565, 6.228, 10.057], [5.797, 2.002, 6.252], [8.44, 9.86, 12.694], [2.737, 7.598, 8.052], [9.898, 2.016, 5.743], [8.082, 3.149, 21.563], [9.556, 10.148, 22.948], [1.484, 4.927, 19.705], [9.558, 3.148, 22.948], [1.719, 8.398, 21.845], [6.896, 8.364, 19.7], [0.352, 4.896, 23.315], [2.832, 6.648, 21.56], [3.783, 5.262, 16.311], [5.553, 6.65, 21.366], [8.411, 1.399, 23.376], [3.16, 4.898, 23.374], [8.08, 6.651, 21.564], [2.0, 10.166, 18.0], [5.607, 3.083, 19.143], [2.823, 1.56, 17.947], [0.351, 8.398, 23.318], [9.899, 9.498, 17.36], [5.552, 10.148, 21.367], [5.956, 10.268, 19.227], [3.747, 6.363, 18.684], [0.023, 6.502, 19.308], [0.305, 3.147, 21.36], [5.6, 1.398, 23.323], [2.834, 3.148, 21.56], [8.411, 8.4, 23.377], [4.306, 3.147, 22.95], [3.717, 3.473, 18.599], [6.969, 1.399, 21.852], [3.159, 1.399, 23.373], [7.3, 10.193, 17.734], [9.347, 2.791, 17.223], [6.971, 4.899, 21.85], [4.644, 8.769, 18.702], [5.556, 6.779, 19.283], [0.312, 9.998, 19.214], [0.303, 10.147, 21.361], [6.364, 4.919, 19.693], [0.303, 6.648, 21.361], [8.412, 4.901, 23.375], [8.141, 8.309, 17.881], [6.967, 8.399, 21.853], [1.721, 4.896, 21.845], [10.174, 0.749, 15.237], [2.829, 8.244, 18.132], [2.444, 4.9, 17.81], [7.815, 4.925, 15.416], [4.303, 10.148, 22.951], [4.601, 1.13, 18.731], [6.831, 1.534, 19.782], [9.575, 4.709, 18.929], [5.881, 5.23, 16.26], [1.72, 1.398, 21.844], [9.556, 6.648, 22.948], [9.624, 1.086, 18.93], [5.6, 4.897, 23.32], [2.541, 8.322, 16.122], [4.304, 6.647, 22.95], [5.555, 3.147, 21.366], [8.965, 0.858, 16.778], [6.576, 6.733, 17.553], [5.366, 4.11, 14.59], [3.158, 8.398, 23.372], [1.6, 8.354, 19.777], [0.351, 1.399, 23.316], [1.539, 1.445, 19.733], [8.077, 7.034, 13.038], [5.895, 6.736, 14.709], [0.042, 2.893, 19.141], [2.831, 10.148, 21.56], [8.08, 10.149, 21.564], [5.599, 8.398, 23.325], [5.522, 1.955, 15.152], [8.176, 8.429, 15.753], [1.428, 3.057, 17.666], [3.4, 9.818, 14.816], [6.92, 5.099, 13.324], [3.414, 5.621, 14.116], [5.528, 9.759, 14.731], [8.988, 1.363, 13.589], [3.58, 1.202, 16.085], [0.615, 5.198, 16.08], [7.628, 1.371, 15.309], [10.036, 7.987, 11.546], [1.386, 6.77, 17.849], [9.516, 8.314, 19.479], [9.344, 6.716, 17.48], [9.355, 4.731, 16.724], [6.943, 8.421, 14.289], [0.29, 7.725, 16.0], [6.095, 3.46, 17.225], [3.406, 7.794, 13.488], [1.856, 4.639, 13.001]]}, "run_times": ["melt and quench of 2 cells with the learned potential PET-MAD, 64 runs (165 atoms): 2,067 to 12,737 s each on 4 vCPUs (AMD EPYC, Intel Xeon).", "r²SCAN relaxation in VASP, 128 runs (165 atoms): 1,001 to 4,158 s each on 16 vCPUs (AMD EPYC, Intel Xeon).", "HSE06 single point in VASP, 4 runs (165 atoms): 1,374 to 1,859 s each on 16 vCPUs (AMD EPYC, Intel Xeon)."]}